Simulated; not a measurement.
{"step": "CH3NH2* → CH3* + NH2*", "face": "IrSi(011)", "about": "Part of a network of reactions for the thermal atomic layer deposition of IrSi on itself. The slab was cut from the crystal at rev-vdW-DF2's lattice (a = 5.556, b = 3.295, c = 6.265 Å), and is 7.4 Å thick, with its lowest 50% of atoms held and Si outermost. In rev-vdW-DF2 it had the lowest surface energy, by only 1 to 3%, of 38 endings of 9 low-index faces that aren't polar, each in its smallest cell, at chemical potentials midway between those of the film's equilibria with its two neighbouring solids. In rev-vdW-DF2's tests of this slab with Cl, CO and an adatom, a finer k-mesh than the energies' moved an energy of adsorption by up to 0.03 eV (1.6%), and more held layers by 0.07 eV (4.1%), where the percentages are of those energies' mean size.", "method": "Plane-wave PAW DFT in our DFT code. rev-vdW-DF2 made the structures and vibrations, from starts that learned potentials proposed, and r²SCAN+rVV10, optB88-vdW and RPBE are single points on those structures. optB88-vdW is close kin to rev-vdW-DF2, so their agreement shows little, and RPBE has no dispersion, so it binds large fragments too weakly. A star marks what is adsorbed. Each fragment is alone in its cell on a clean face, where a film that grows is crowded and rough. Energies are electronic, with no zero-point energy unless they say so. The slab is Ir48Si48, with its lowest 48 atoms held, in a cell of 1.57 nm² by 25 Å, with a dipole correction. Its k-mesh is 2×2 shifted for structures and 2×2 shifted for energies, which are extrapolated from a Gaussian smearing of 0.2 eV. Each energy had a search for lower electronic states. rev-vdW-DF2's also tested for a magnet, and the other methods have spin only where it found one. Wavenumbers are with the slab held still, so by the reduced mass the stretch of a bond to one of its atoms is too low, by up to about half where that atom is much the lighter. Reactants and products are each at their lowest found, and apart, from runs that aren't among those timed here. Free molecules and solids were relaxed in rev-vdW-DF2 too, in cells and meshes of their own, and each method has one cutoff for them and the slab. Atoms count as bonded within 1.22 times the sum of their covalent radii plus 0.1 Å, and hollows of different stacking aren't told apart.", "search": "The learned potential PET-MAD began 18 scans and 40 guesses with the bonds half made, and refined the lowest, which it also tried at 24 other places. Another learned potential climbed from 32 copies of the lowest tops. DFT tried 2 of the lowest paths, and a lower one may exist. Moves between sites and conformers are taken to be faster than the step. One calculator jumped between all these structures, which is the likely cause of any warning on its trajectory's energy.", "known_errors": ["Against 15 barriers of small molecules on Ru, Rh, Ir and NiAl, derived from measurements (three are those of functionals that match molecular beams, one of them RPBE), the mean absolute error was 0.41 eV (46% of the mean size) in rev-vdW-DF2, 0.50 (55%) in r²SCAN+rVV10, 0.35 (39%) in optB88-vdW and 0.16 (18%) in RPBE. On average rev-vdW-DF2 put the 7 from the gas 0.56 eV (77%) too low, the 5 splittings on the surface 0.29 eV (31%) too low and the 3 recombinations 0.28 eV (22%) too high. In rev-vdW-DF2, 29 differences between them of over 0.2 eV (0.87 on average) were 58% off, and 86% had the right sign. So rev-vdW-DF2 missed our pass mark (0.2 eV and 25%, with differences under 50% off and 85% right in sign). RPBE met it. Trends between faces are barely tested. No measured case had a halogen, a precursor or a large ligand, or was on Mo or a silicide.", "A random 162 steps were searched again on PET-MAD alone, about three times as hard and from another seed. In rev-vdW-DF2 its top was over 0.1 eV lower (about 14% of a typical barrier) in 24, and that much higher in 11. Only 10 of the lower ones were converged saddles that lead to the products, and those were at most 0.5 eV lower.", "As a test of the program alone, VASP made r²SCAN+rVV10 single points on the same structures for 1099 steps of smaller fragments without spin. Its barriers differed from our DFT code's by a mean 0.004 eV (0.6% of their mean size), and by at most 0.03."], "outcome": "The top is a saddle that was converged on DFT's forces, with a negative curvature along its mode. DFT relaxations from its two sides gave the structures before and after it. Those could stop at 0.05 eV/Å, so either may be a shelf and no true minimum.", "top_above_the_reactants_eV": {"rev-vdW-DF2": 1.86, "r²SCAN+rVV10": 1.99, "optB88-vdW": 1.81, "RPBE": 1.98, "range": "0.18 eV, 9% of their mean size (0.18 eV without RPBE)"}, "top_above_the_free_molecule_eV": {"rev-vdW-DF2": 0.29, "r²SCAN+rVV10": 0.17, "optB88-vdW": 0.28, "RPBE": 1.05, "range": "0.88 eV, 197% of their mean size (0.12 eV without RPBE)", "signs": "agree"}, "reaction_energy_eV": {"rev-vdW-DF2": -0.64, "r²SCAN+rVV10": -0.77, "optB88-vdW": -0.7, "RPBE": -0.75, "range": "0.13 eV, 18% of their mean size (0.13 eV without RPBE)", "signs": "agree"}, "rates": {"about": "By transition-state theory, at kT/h over the highest in free energy of the top and the two sides, with no tunnelling, diffusion or count of equivalent paths. Where two fragments meet, a constant is per site, and is to be multiplied by both coverages. The adsorbate's atoms vibrate harmonically on a rigid slab, with imaginary modes and those under 50 cm⁻¹ raised to that, which understates the entropy of what is loosely bound.", "°C": [200, 300, 400], "forward": {"rev-vdW-DF2_zero_point_change_to_the_top_eV": -0.17, "rev-vdW-DF2_prefactor_over_the_top_at_300_°C_per_s": "5.3e+12", "log10_rate_constant_per_s": {"rev-vdW-DF2": [-5.3, -2.1, 0.2], "r²SCAN+rVV10": [-6.7, -3.2, -0.7], "optB88-vdW": [-4.9, -1.7, 0.6], "RPBE": [-6.6, -3.1, -0.7], "range": [1.8, 1.5, 1.3], "range_without_RPBE": [1.8, 1.5, 1.3]}}, "backward": {"rev-vdW-DF2_zero_point_change_to_the_top_eV": 0.0, "rev-vdW-DF2_prefactor_over_the_top_at_300_°C_per_s": "1.6e+12", "log10_rate_constant_per_s": {"rev-vdW-DF2": [-14.4, -9.7, -6.5], "r²SCAN+rVV10": [-17.1, -12.0, -8.4], "optB88-vdW": [-14.5, -9.8, -6.5], "RPBE": [-16.8, -11.7, -8.1], "range": [2.7, 2.3, 1.9], "range_without_RPBE": [2.7, 2.3, 1.9]}}, "from_the_gas": {"about": "Of an ideal gas that is trapped at every collision, and then either leaves or takes this step, on 15 sites a nm².", "collisions_per_site_and_s_at_10_Pa": [14000.0, 13000.0, 12000.0], "log10_chance_per_collision": {"rev-vdW-DF2": [-6.4, -5.8, -5.4], "r²SCAN+rVV10": [-5.1, -4.7, -4.4], "optB88-vdW": [-6.3, -5.8, -5.3], "RPBE": [-14.5, -12.5, -11.0], "range": [9.4, 7.8, 6.6], "range_without_RPBE": [1.3, 1.1, 1.0]}}}, "in_rev-vdW-DF2": {"apart": {"CH3NH2*": "N to 1 Si", "CH3*": "C to 1 Si", "NH2*": "N to 1 Si"}, "along_the_path": {"before": {"eV_against_the_top_on_the_structures_mesh": -1.86, "parting_C1–N5_Å": 1.49, "bonded": "N to 1 Si"}, "top": {"eV_against_the_top_on_the_structures_mesh": 0.0, "parting_C1–N5_Å": 2.3, "bonded": "N to 1 Si"}, "after": {"eV_against_the_top_on_the_structures_mesh": -1.46, "parting_C1–N5_Å": 3.64, "bonded": "C to 1 Ir; N to 1 Si"}}, "at_the_top": {"bonds_to_the_slab_Å": {"N5–Si(s)": [1.8]}, "own_bonds_Å": {"C1–H2": 1.08, "C1–H3": 1.08, "C1–H4": 1.09, "N5–H6": 1.02, "N5–H7": 1.02}, "bader_charge_e": -0.4, "bader_charges_e": {"C1": -0.09, "H2": 0.1, "H3": 0.09, "H4": 0.05, "N5": -1.31, "H6": 0.38, "H7": 0.38}, "work_function_eV": {"clean": 4.95, "with_it": 4.39}, "largest_move_of_a_slab_atom_Å": 0.17, "wavenumbers_cm-1": "478i 83 149 162 187 262 457 524 645 653 779 800 854 1327 1374 1499 2977 3154 3224 3367 3474", "structure_Å": "C1 0.00 0.00 1.90; H2 -0.42 -0.82 1.33; H3 0.10 1.00 1.50; H4 0.47 -0.23 2.86; N5 -2.21 0.61 1.92; H6 -2.22 1.51 2.42; H7 -2.68 -0.11 2.48; Si(s) -2.59 0.67 0.17"}}, "notes": ["No barrier was sought between the gas and its adsorbed state."], "run_times": ["a search for a fragment's poses with the learned potential PET-MAD (103 atoms): 153 s on 16 vCPUs (AMD EPYC).", "a search for a step's saddles with the learned potential PET-MAD (103 atoms): 1,873 s on 16 vCPUs (Intel Xeon).", "rev-vdW-DF2 search for a saddle and its ends in our DFT code, with the learned potential PET-MAD choosing the steps (103 atoms): 895 s on 16 vCPUs (AMD EPYC).", "rev-vdW-DF2 relaxation of a slab in our DFT code (96 atoms): 55 s on 16 vCPUs (AMD EPYC).", "rev-vdW-DF2 single point on a slab in our DFT code, with a search for lower electronic states, 3 runs (96 to 103 atoms): 29 to 266 s each on 16 vCPUs (AMD EPYC).", "r²SCAN+rVV10 single point on a slab in our DFT code, with a search for lower electronic states, 2 runs (96 to 103 atoms): 116 to 215 s each on 16 vCPUs (AMD EPYC).", "optB88-vdW single point on a slab in our DFT code, with a search for lower electronic states, 2 runs (96 to 103 atoms): 31 to 67 s each on 16 vCPUs (AMD EPYC).", "RPBE single point on a slab in our DFT code, with a search for lower electronic states, 2 runs (96 to 103 atoms): 21 to 64 s each on 16 vCPUs (AMD EPYC, Intel Xeon).", "searches for saddles and their ends with a learned potential, and not DFT (103 atoms): 26 s on one shared H100.", "rev-vdW-DF2 force constants of an adsorbate by finite differences in our DFT code, 2 runs (103 atoms): 417 to 480 s each on 16 vCPUs (AMD EPYC)."]}